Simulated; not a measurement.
{"material": "TiN(001) on Ti-ended Ti₅Si₃(0001) (Mn₅Si₃ structure)", "family": "metal films on silicides and a germanide", "design": {"metal": "TiN(001)", "substrate": "Ti5Si3(0001):Ti"}, "interface": "TiN(001) on Ti-ended Ti₅Si₃(0001) (Mn₅Si₃ structure)", "metal_structure": "rock salt", "model": "A clean film on a clean face, at 0 K. It is strained to a common cell with at least six of its atoms to a layer, and never to a smaller one or a multiple of that, even where the two lattices match, so it usually meets the face at many different sites. The work of adhesion is the work to part them, or twice the metal's surface energy if that is less. The contact angle follows from it by the Young–Dupré equation.", "method": "r²SCAN+rVV10 with PAW at 450 eV, in the DFT code. The learned potential PET-MAD searched for the face's reconstruction and the film's placing, and DFT relaxed the lowest that it found, with the ceramic's lower half held and the film's outer layers rigid. There is no dipole correction. Each material's crystal and surface energy, and an insulator's band edges, were calculated once beforehand, and aren't among this design's timed runs.", "check_against_measurements": {"summary": "No measurement of wetting was found for these crystals, so the values are unchecked. On insulating oxides and halides, the same method's changes were 0.73 J/m² off, against 0.84 for predicting none.", "properties": {}}, "warnings": ["This face's ending names its highest atoms, or an ionic crystal's highest cation, which needn't make up its whole outer plane.", "The film is perfectly ordered, and none of its elements is let gather at a face. Its contact angle is only formal."], "caution": "Some of these results are doubtful; see the notes after them.", "work_of_adhesion_J_per_m2": 1.92, "work_to_part_J_per_m2": 1.92, "work_to_part_before_sides_relax_J_per_m2": 2.43, "work_to_part_by_PET_MAD_J_per_m2": 1.34, "given_back_as_sides_relax_J_per_m2": {"film": 0.34, "ceramic": 0.17}, "contact_angle_degrees": 86, "metal_surface_energy_J_per_m2": 1.78, "ceramic_surface_energy_mean_of_both_faces_J_per_m2": 2.35, "first_layer_above_highest_ceramic_atom_angstrom": 2.0, "first_layer_to_nearest_ceramic_atom": {"N–Ti": {"least_angstrom": 1.95, "mean_angstrom": 2.89, "film_atoms": 15, "film_atoms_near_the_least": 4, "near_means_within_angstrom": 0.35}, "N–Si": {"least_angstrom": 3.03, "mean_angstrom": 3.64, "film_atoms": 15, "film_atoms_near_the_least": 3, "near_means_within_angstrom": 0.35}, "Ti–Ti": {"least_angstrom": 2.45, "mean_angstrom": 3.0, "film_atoms": 15, "film_atoms_near_the_least": 2, "near_means_within_angstrom": 0.35}, "Ti–Si": {"least_angstrom": 2.92, "mean_angstrom": 3.67, "film_atoms": 15, "film_atoms_near_the_least": 4, "near_means_within_angstrom": 0.35}}, "in_the_top_angstrom_of_a_cell_of_the_bare_face": "2 Ti", "area_angstrom2": 143.5, "film_principal_strains": [0.0554, 0.0155], "angle_as_laid_between_film_shortest_in_plane_bond_and_face_shortest_repeat_degrees": 0.0, "k_mesh": [3, 3, 1], "crystals": ["Ti₅Si₃ is indexed in P63/mcm, with a = 7.432 Å, c = 5.100 Å, as DFT relaxed it. It started from the Crystallography Open Database's entry 1541130, which PET-MAD relaxed first."], "structure_relaxed_by_PET_MAD": {"cell_angstrom": [[0.0, -12.872, 0.0], [11.148, -6.436, 0.0], [0.0, 0.0, 28.42]], "elements": ["Ti", "Ti", "Ti", "Ti", "Ti", "Ti", "Ti", "Ti", "Ti", "Si", "Si", "Si", "Si", "Si", "Si", "Si", "Si", "Si", "Ti", "Ti", "Ti", "Ti", "Ti", "Ti", "Ti", "Ti", "Ti", "Ti", "Ti", "Ti", "Ti", "Ti", "Ti", "Si", "Si", "Si", "Si", "Si", "Si", "Si", "Si", "Si", "Ti", "Ti", "Ti", "Ti", "Ti", "Ti", "Ti", "Ti", "Ti", "Ti", "Ti", "Ti", "Ti", "Ti", "Ti", "Si", "Si", "Si", "Si", "Si", "Si", "Si", "Si", "Si", "Ti", "Ti", "Ti", "Ti", "Ti", "Ti", "Ti", "Ti", "Ti", "Ti", "Ti", "Ti", "Ti", "Ti", "Ti", "Si", "Si", "Si", "Si", "Si", "Si", "Si", "Si", "Si", "Ti", "Ti", "Ti", "Ti", "Ti", "Ti", "Ti", "Ti", "Ti", "Ti", "Ti", "Ti", "Ti", "Ti", "Ti", "Ti", "Ti", "Ti", "Ti", "Ti", "Ti", "N", "N", "N", "N", "N", "N", "N", "N", "N", "N", "N", "N", "N", "N", "N", "Ti", "Ti", "Ti", "Ti", "Ti", "Ti", "Ti", "Ti", "Ti", "Ti", "Ti", "Ti", "Ti", "Ti", "Ti", "N", "N", "N", "N", "N", "N", "N", "N", "N", "N", "N", "N", "N", "N", "N", "Ti", "Ti", "Ti", "Ti", "Ti", "Ti", "Ti", "Ti", "Ti", "Ti", "Ti", "Ti", "Ti", "Ti", "Ti", "N", "N", "N", "N", "N", "N", "N", "N", "N", "N", "N", "N", "N", "N", "N", "Ti", "Ti", "Ti", "Ti", "Ti", "Ti", "Ti", "Ti", "Ti", "Ti", "Ti", "Ti", "Ti", "Ti", "Ti", "N", "N", "N", "N", "N", "N", "N", "N", "N", "N", "N", "N", "N", "N", "N"], "positions_angstrom": [[1.872, -12.871, 5.673], [9.304, -12.871, 5.673], [5.588, -6.435, 5.673], [2.779, -8.059, 5.672], [10.211, -8.059, 5.672], [6.495, -14.495, 5.672], [6.495, -11.248, 5.672], [2.78, -4.812, 5.672], [10.211, -17.684, 5.672], [4.559, -12.871, 5.5], [0.844, -6.435, 5.5], [8.275, -6.435, 5.5], [1.438, -10.383, 5.5], [8.869, -10.383, 5.5], [5.153, -3.947, 5.5], [5.153, -8.924, 5.503], [1.437, -2.487, 5.503], [8.869, -15.36, 5.503], [3.716, -10.727, 6.614], [0.0, -4.291, 6.614], [7.432, -17.163, 6.614], [0.002, -8.58, 6.614], [7.434, -8.58, 6.614], [3.718, -15.016, 6.614], [5.597, -12.871, 8.087], [1.881, -6.435, 8.087], [9.313, -6.435, 8.087], [0.918, -11.282, 8.088], [8.35, -11.282, 8.088], [4.634, -4.845, 8.088], [4.635, -8.026, 8.089], [0.919, -1.59, 8.089], [8.351, -14.462, 8.089], [2.946, -12.872, 8.052], [10.378, -12.872, 8.052], [6.662, -6.436, 8.052], [2.244, -8.986, 8.053], [9.676, -8.986, 8.053], [5.96, -15.422, 8.053], [5.96, -10.321, 8.052], [2.244, -3.885, 8.052], [9.676, -16.757, 8.052], [-0.0, -8.581, 9.327], [7.432, -8.581, 9.327], [3.716, -2.145, 9.327], [3.716, -10.727, 9.327], [-0.0, -4.291, 9.327], [7.432, -4.291, 9.327], [1.873, -12.872, 10.626], [9.287, -12.872, 10.616], [5.558, -6.434, 10.63], [2.781, -8.056, 10.601], [10.219, -8.024, 10.691], [6.523, -14.47, 10.587], [6.522, -11.27, 10.592], [2.778, -4.812, 10.604], [10.218, -17.716, 10.692], [4.538, -12.87, 10.595], [0.781, -6.436, 10.604], [8.228, -6.433, 10.643], [1.462, -10.359, 10.644], [8.89, -10.323, 10.607], [5.176, -3.88, 10.63], [5.178, -8.988, 10.629], [1.461, -2.511, 10.648], [8.89, -15.419, 10.609], [3.707, -10.806, 11.936], [11.131, -10.678, 11.966], [7.416, -4.34, 11.942], [-0.015, -8.631, 11.964], [7.419, -8.52, 11.944], [3.702, -14.93, 11.936], [5.612, -12.864, 13.134], [1.903, -6.434, 12.948], [9.201, -6.431, 13.338], [0.912, -11.32, 13.12], [8.373, -11.283, 13.032], [4.634, -4.793, 13.073], [4.634, -8.062, 13.063], [0.912, -1.544, 13.125], [8.366, -14.452, 13.034], [3.017, -12.861, 13.526], [10.369, -12.873, 13.168], [6.591, -6.422, 13.388], [2.291, -9.02, 13.202], [9.574, -8.945, 13.362], [5.998, -15.371, 13.072], [6.005, -10.353, 13.076], [2.286, -3.842, 13.2], [9.567, -16.785, 13.356], [11.161, -15.025, 14.369], [7.045, -8.626, 14.612], [4.048, -2.238, 14.604], [4.055, -10.594, 14.603], [0.015, -4.289, 14.367], [7.049, -4.201, 14.609], [2.082, -23.528, 16.718], [2.08, -14.988, 16.723], [4.227, -25.706, 16.572], [2.185, -19.256, 16.749], [4.356, -17.237, 16.646], [6.88, -14.835, 16.606], [4.342, -21.293, 16.639], [6.769, -19.268, 16.585], [9.156, -17.136, 16.635], [6.868, -23.699, 16.616], [9.155, -21.388, 16.633], [0.052, -12.827, 16.697], [9.067, -25.697, 16.696], [0.045, -17.154, 16.908], [0.045, -21.354, 16.906], [2.198, -21.37, 16.68], [2.171, -12.823, 16.702], [4.389, -23.558, 16.535], [2.2, -17.142, 16.679], [4.386, -14.974, 16.533], [6.834, -25.701, 16.586], [4.412, -19.263, 16.618], [6.786, -17.114, 16.536], [9.031, -27.802, 16.608], [6.785, -21.419, 16.538], [9.056, -19.26, 16.577], [0.055, -10.637, 16.599], [9.028, -23.587, 16.61], [0.054, -15.002, 16.61], [0.047, -19.252, 16.68], [0.008, -10.692, 18.753], [0.006, -14.949, 18.757], [2.263, -12.822, 18.753], [0.017, -19.257, 18.799], [2.305, -17.107, 18.762], [4.489, -14.952, 18.632], [2.299, -21.409, 18.763], [4.506, -19.261, 18.719], [6.725, -17.123, 18.625], [4.488, -23.567, 18.631], [6.726, -21.397, 18.626], [8.937, -19.26, 18.692], [6.703, -25.698, 18.695], [8.906, -23.54, 18.729], [8.91, -27.85, 18.729], [2.255, -23.546, 18.721], [2.255, -14.971, 18.723], [4.473, -25.697, 18.656], [2.258, -19.258, 18.731], [4.501, -17.109, 18.674], [6.716, -14.972, 18.645], [4.498, -21.414, 18.669], [6.73, -19.262, 18.654], [8.948, -17.117, 18.683], [6.713, -23.552, 18.65], [8.946, -21.402, 18.683], [0.023, -12.821, 18.712], [8.951, -25.695, 18.707], [0.028, -17.108, 18.818], [0.028, -21.408, 18.817], [2.26, -23.548, 20.807], [2.26, -14.967, 20.807], [4.49, -25.694, 20.807], [2.26, -19.258, 20.807], [4.49, -17.112, 20.807], [6.719, -14.967, 20.807], [4.49, -21.403, 20.807], [6.719, -19.258, 20.807], [8.948, -17.112, 20.807], [6.719, -23.548, 20.807], [8.948, -21.403, 20.807], [0.03, -12.822, 20.807], [8.948, -25.694, 20.807], [0.03, -17.112, 20.807], [0.03, -21.403, 20.807], [2.26, -21.403, 20.808], [2.26, -12.822, 20.808], [4.49, -23.548, 20.808], [2.26, -17.112, 20.808], [4.49, -14.967, 20.808], [6.719, -25.694, 20.808], [4.49, -19.258, 20.808], [6.719, -17.112, 20.808], [8.948, -27.839, 20.808], [6.719, -21.403, 20.808], [8.948, -19.258, 20.808], [0.03, -10.676, 20.808], [8.948, -23.548, 20.808], [0.03, -14.967, 20.808], [0.03, -19.258, 20.808], [0.03, -10.676, 22.92], [0.03, -14.967, 22.92], [2.26, -12.822, 22.92], [0.03, -19.258, 22.92], [2.26, -17.112, 22.92], [4.49, -14.967, 22.92], [2.26, -21.403, 22.92], [4.49, -19.258, 22.92], [6.719, -17.112, 22.92], [4.49, -23.548, 22.92], [6.719, -21.403, 22.92], [8.949, -19.258, 22.92], [6.719, -25.694, 22.92], [8.949, -23.548, 22.92], [8.949, -27.839, 22.92], [2.26, -23.548, 22.92], [2.26, -14.967, 22.92], [4.49, -25.694, 22.92], [2.26, -19.258, 22.92], [4.49, -17.112, 22.92], [6.719, -14.967, 22.92], [4.49, -21.403, 22.92], [6.719, -19.258, 22.92], [8.948, -17.112, 22.92], [6.719, -23.548, 22.92], [8.948, -21.403, 22.92], [0.03, -12.822, 22.92], [8.948, -25.694, 22.92], [0.03, -17.112, 22.92], [0.03, -21.403, 22.92]]}, "structure_relaxed_by_DFT": {"cell_angstrom": [[0.0, -12.872, 0.0], [11.148, -6.436, 0.0], [0.0, 0.0, 28.42]], "elements": ["Ti", "Ti", "Ti", "Ti", "Ti", "Ti", "Ti", "Ti", "Ti", "Si", "Si", "Si", "Si", "Si", "Si", "Si", "Si", "Si", "Ti", "Ti", "Ti", "Ti", "Ti", "Ti", "Ti", "Ti", "Ti", "Ti", "Ti", "Ti", "Ti", "Ti", "Ti", "Si", "Si", "Si", "Si", "Si", "Si", "Si", "Si", "Si", "Ti", "Ti", "Ti", "Ti", "Ti", "Ti", "Ti", "Ti", "Ti", "Ti", "Ti", "Ti", "Ti", "Ti", "Ti", "Si", "Si", "Si", "Si", "Si", "Si", "Si", "Si", "Si", "Ti", "Ti", "Ti", "Ti", "Ti", "Ti", "Ti", "Ti", "Ti", "Ti", "Ti", "Ti", "Ti", "Ti", "Ti", "Si", "Si", "Si", "Si", "Si", "Si", "Si", "Si", "Si", "Ti", "Ti", "Ti", "Ti", "Ti", "Ti", "Ti", "Ti", "Ti", "Ti", "Ti", "Ti", "Ti", "Ti", "Ti", "Ti", "Ti", "Ti", "Ti", "Ti", "Ti", "N", "N", "N", "N", "N", "N", "N", "N", "N", "N", "N", "N", "N", "N", "N", "Ti", "Ti", "Ti", "Ti", "Ti", "Ti", "Ti", "Ti", "Ti", "Ti", "Ti", "Ti", "Ti", "Ti", "Ti", "N", "N", "N", "N", "N", "N", "N", "N", "N", "N", "N", "N", "N", "N", "N", "Ti", "Ti", "Ti", "Ti", "Ti", "Ti", "Ti", "Ti", "Ti", "Ti", "Ti", "Ti", "Ti", "Ti", "Ti", "N", "N", "N", "N", "N", "N", "N", "N", "N", "N", "N", "N", "N", "N", "N", "Ti", "Ti", "Ti", "Ti", "Ti", "Ti", "Ti", "Ti", "Ti", "Ti", "Ti", "Ti", "Ti", "Ti", "Ti", "N", "N", "N", "N", "N", "N", "N", "N", "N", "N", "N", "N", "N", "N", "N"], "positions_angstrom": [[1.872, -12.871, 5.673], [9.304, -12.871, 5.673], [5.588, -6.435, 5.673], [2.779, -8.059, 5.672], [10.211, -8.059, 5.672], [6.495, -14.495, 5.672], [6.495, -11.248, 5.672], [2.78, -4.812, 5.672], [10.211, -17.684, 5.672], [4.559, -12.871, 5.5], [0.844, -6.435, 5.5], [8.275, -6.435, 5.5], [1.438, -10.383, 5.5], [8.869, -10.383, 5.5], [5.153, -3.947, 5.5], [5.153, -8.924, 5.503], [1.437, -2.487, 5.503], [8.869, -15.36, 5.503], [3.716, -10.727, 6.614], [0.0, -4.291, 6.614], [7.432, -17.163, 6.614], [0.002, -8.58, 6.614], [7.434, -8.58, 6.614], [3.718, -15.016, 6.614], [5.597, -12.871, 8.087], [1.881, -6.435, 8.087], [9.313, -6.435, 8.087], [0.918, -11.282, 8.088], [8.35, -11.282, 8.088], [4.634, -4.845, 8.088], [4.635, -8.026, 8.089], [0.919, -1.59, 8.089], [8.351, -14.462, 8.089], [2.946, -12.872, 8.052], [10.378, -12.872, 8.052], [6.662, -6.436, 8.052], [2.244, -8.986, 8.053], [9.676, -8.986, 8.053], [5.96, -15.422, 8.053], [5.96, -10.321, 8.052], [2.244, -3.885, 8.052], [9.676, -16.757, 8.052], [0.0, -8.581, 9.327], [7.432, -8.581, 9.327], [3.716, -2.145, 9.327], [3.716, -10.727, 9.327], [0.0, -4.291, 9.327], [7.432, -4.291, 9.327], [1.848, -12.875, 10.594], [9.27, -12.875, 10.566], [5.55, -6.435, 10.615], [2.775, -8.062, 10.576], [10.216, -8.039, 10.662], [6.532, -14.453, 10.514], [6.532, -11.289, 10.517], [2.774, -4.815, 10.58], [10.219, -17.71, 10.651], [4.535, -12.872, 10.559], [0.766, -6.44, 10.605], [8.236, -6.436, 10.612], [1.46, -10.364, 10.645], [8.891, -10.335, 10.574], [5.179, -3.869, 10.663], [5.183, -9.001, 10.657], [1.455, -2.515, 10.653], [8.889, -15.414, 10.575], [3.669, -10.867, 11.923], [11.122, -10.683, 11.946], [7.454, -4.355, 11.91], [-0.022, -8.654, 11.943], [7.463, -8.518, 11.912], [3.659, -14.874, 11.926], [5.623, -12.869, 13.116], [1.866, -6.444, 12.947], [9.189, -6.446, 13.354], [0.934, -11.295, 13.148], [8.337, -11.304, 12.98], [4.648, -4.797, 13.094], [4.653, -8.07, 13.078], [0.938, -1.585, 13.17], [8.329, -14.468, 12.995], [2.997, -12.865, 13.676], [10.342, -12.894, 13.038], [6.592, -6.427, 13.482], [2.31, -9.012, 13.242], [9.592, -8.973, 13.435], [5.968, -15.4, 12.891], [5.982, -10.341, 12.904], [2.303, -3.868, 13.25], [9.58, -16.797, 13.424], [11.183, -14.922, 14.341], [7.043, -8.7, 14.51], [4.086, -2.265, 14.522], [4.093, -10.571, 14.522], [0.043, -4.48, 14.352], [7.037, -4.135, 14.508], [2.102, -23.545, 16.569], [2.106, -14.958, 16.573], [4.251, -25.703, 16.461], [2.158, -19.25, 16.558], [4.312, -17.247, 16.496], [6.902, -14.813, 16.512], [4.298, -21.273, 16.484], [6.995, -19.268, 16.369], [9.192, -17.104, 16.457], [6.894, -23.706, 16.518], [9.196, -21.403, 16.463], [0.076, -12.824, 16.527], [9.136, -25.691, 16.555], [0.076, -17.109, 16.79], [0.075, -21.364, 16.79], [2.232, -21.373, 16.57], [2.204, -12.819, 16.604], [4.44, -23.549, 16.452], [2.238, -17.131, 16.574], [4.442, -14.976, 16.451], [6.84, -25.697, 16.484], [4.376, -19.259, 16.493], [6.845, -17.093, 16.442], [9.042, -27.782, 16.514], [6.847, -21.432, 16.442], [9.071, -19.257, 16.476], [0.096, -10.621, 16.455], [9.038, -23.594, 16.52], [0.099, -14.991, 16.477], [0.047, -19.236, 16.502], [0.022, -10.71, 18.627], [0.024, -14.917, 18.637], [2.322, -12.816, 18.638], [0.051, -19.248, 18.666], [2.357, -17.105, 18.645], [4.551, -14.964, 18.492], [2.352, -21.404, 18.645], [4.571, -19.259, 18.58], [6.757, -17.129, 18.453], [4.548, -23.551, 18.49], [6.753, -21.388, 18.452], [8.938, -19.255, 18.587], [6.699, -25.694, 18.57], [8.898, -23.535, 18.61], [8.903, -27.848, 18.61], [2.284, -23.541, 18.589], [2.287, -14.968, 18.592], [4.501, -25.694, 18.542], [2.271, -19.253, 18.577], [4.531, -17.114, 18.534], [6.744, -14.971, 18.538], [4.527, -21.401, 18.527], [6.763, -19.258, 18.504], [8.974, -17.109, 18.545], [6.741, -23.544, 18.543], [8.974, -21.401, 18.549], [0.045, -12.815, 18.568], [8.986, -25.69, 18.576], [0.053, -17.104, 18.693], [0.052, -21.402, 18.695], [2.285, -23.547, 20.677], [2.285, -14.966, 20.677], [4.515, -25.693, 20.677], [2.285, -19.256, 20.677], [4.515, -17.111, 20.677], [6.744, -14.966, 20.677], [4.515, -21.402, 20.677], [6.744, -19.256, 20.677], [8.974, -17.111, 20.677], [6.744, -23.547, 20.677], [8.974, -21.402, 20.677], [0.056, -12.82, 20.677], [8.974, -25.693, 20.677], [0.056, -17.111, 20.677], [0.056, -21.402, 20.677], [2.285, -21.402, 20.677], [2.285, -12.82, 20.677], [4.515, -23.547, 20.677], [2.285, -17.111, 20.677], [4.515, -14.966, 20.677], [6.744, -25.693, 20.677], [4.515, -19.256, 20.677], [6.744, -17.111, 20.677], [8.974, -27.838, 20.677], [6.744, -21.402, 20.677], [8.974, -19.256, 20.677], [0.056, -10.675, 20.677], [8.974, -23.547, 20.677], [0.056, -14.966, 20.677], [0.056, -19.256, 20.677], [0.056, -10.675, 22.79], [0.056, -14.966, 22.79], [2.285, -12.82, 22.79], [0.056, -19.256, 22.79], [2.285, -17.111, 22.79], [4.515, -14.966, 22.79], [2.285, -21.402, 22.79], [4.515, -19.256, 22.79], [6.744, -17.111, 22.79], [4.515, -23.547, 22.79], [6.744, -21.402, 22.79], [8.974, -19.256, 22.79], [6.744, -25.693, 22.79], [8.974, -23.547, 22.79], [8.974, -27.838, 22.79], [2.285, -23.547, 22.79], [2.285, -14.966, 22.79], [4.515, -25.693, 22.79], [2.285, -19.256, 22.79], [4.515, -17.111, 22.79], [6.744, -14.966, 22.79], [4.515, -21.402, 22.79], [6.744, -19.256, 22.79], [8.974, -17.111, 22.79], [6.744, -23.547, 22.79], [8.974, -21.402, 22.79], [0.056, -12.82, 22.79], [8.974, -25.693, 22.79], [0.056, -17.111, 22.79], [0.056, -21.402, 22.79]]}, "notes_on_the_results": {"known_limit": "The work to part is the strained film's, while the metal's surface energy is the unstrained one. The contact angle, the cap on the work of adhesion and any interface energy therefore mix the two, and may be biased where the strain changes the film's area by over 5%, as it does in this cell. The size of that bias wasn't calculated. "}, "run_times": ["search of a film's placings with PET-MAD (216 atoms): 382 s on 16 vCPUs (AMD EPYC).", "r²SCAN+rVV10 relaxation of a slab (216 atoms): 1,391 s on 60 vCPUs (Intel Xeon).", "r²SCAN+rVV10 relaxation of a slab, 4 runs (96 to 120 atoms): 57 to 956 s each on 16 vCPUs (AMD EPYC, Intel Xeon)."]}